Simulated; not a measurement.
{"formula": "SrGa2SnO6", "space_group": "R-3", "property": "refractive index and optical absorption", "method": {"name": "r²SCAN by independent particles, moved to HSE06's gap, without excitons, local fields, phonons or spin–orbit coupling", "program": "dft", "known_error": "In our tests on 54 crystals with direct gaps over 1.2 eV, it missed the refractive index measured below the gap by 3% on average, while Abbe numbers were about a quarter too high, and absorption near the edge was often only half the measured."}, "notes": ["The remaining notes are on the crystal's structure and ground state.", "The gap in r²SCAN is typically 20 to 30% too narrow, by our tests."], "values": {"refractive_index_at_long_wavelengths": 1.78, "electronic_permittivity": 3.15, "refractive_index_at_589_nm": 1.8, "refractive_index_at_589_nm_by_polarisation": {"across c": 1.82, "along c": 1.76}, "birefringence_at_long_wavelengths": 0.05, "birefringence_at_589_nm": 0.053, "abbe_number": 45, "onset_of_direct_absorption_at_1_per_μm_eV": 5.13, "onset_above_band_gap_eV": 0.26, "onset_of_direct_absorption_at_10_per_μm_eV": 5.68, "direct_absorption_at_589_nm_per_μm": 0, "efficiency_of_an_ideal_solar_cell_0.5_μm_thick_by_direct_absorption_percent": 0.0}, "structure": {"cell": {"a": 5.214, "c": 17.738}, "sites": [["Sr", "3a", 0, 0, 0], ["Ga", "6c", 0, 0, 0.1785], ["Sn", "3b", 0, 0, 0.5], ["O", "18f", 0.0044, 0.3236, 0.8925]], "relaxed_in": "r²SCAN", "starting_structure": "a calculated one from the Open Quantum Materials Database"}, "ground_state": {"method": "r²SCAN", "program": "dft", "energy_above_hull_meV_per_atom": 40, "magnetic_order": "none"}, "notes_on_the_results": {"notes": ["Every transition is moved up by 1.02 eV, which makes the least direct gap 5.04 eV, as in HSE06. The band gap in HSE06 is 4.87 eV, and without phonons nothing is absorbed between the two.", "The transition across r²SCAN's least direct gap, at Γ, is weak: its Kane energy 2|p|²/m is 0.69 eV, as a mean over polarisations (1.0 across c and 0.00 along c). That is summed over the 4 transitions within about 0.03 eV of the lowest. The first transition at that point whose mean Kane energy is 1 eV or more lies 0.20 eV higher.", "The polarisations' onsets lie close together: their spread, from where one reaches 1 per μm to where all do, is 0.08 eV.", "Up to 12 eV, the mean ε₂, smoothed, has peaks of 1.6 at 7.5 eV, 3.2 at 9.0 eV, 4.0 at 9.7 eV and 4.0 at 10.7 eV.", "The onsets share the error of HSE06's gap. In our tests on crystals other than halides to which it gave 4 to 6 eV, HSE06 missed 14 measured band gaps by 0.4 eV on average, nearly always too narrow, and 28 edges of absorption by as much, either way."]}, "run_times": {"this_property": ["HSE06 single point with band energies (10 atoms, 50 k-points, bands at 4 k-points): 12 s on 16 vCPUs (AMD EPYC).", "r²SCAN single point with independent-particle optics, 2 runs (10 atoms, 162 k-points): 12 s (1 k-point for the optics, 23 empty bands) and 15 min (36 empty bands) on 4 vCPUs (AMD EPYC).", "Together these used 64 vCPU-minutes."]}}